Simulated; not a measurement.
{"material": "amorphous Zr₀.₇Ti₀.₃O₂ on 4H-SiC", "family": "amorphous insulators on GaN and silicon carbide", "design": {"channel": "4H-SiC", "host": "Zr", "guest": "Ti", "share": 0.3, "nitrogen": 0}, "what": "one cell of amorphous Zr₀.₇Ti₀.₃O₂", "formula": "Ti10Zr23O66", "method": "Quenched from the melt with the learned potential PET-MAD, which also gave the vibrations, and relaxed with its cell in r²SCAN (our DFT code). The gap with vibrations is from one snapshot, so its difference from the gap at rest is noisy. A gap is at Γ. It passes over one filled level for every 20 anions, and up to as many empty ones that are spread over fewer than ten atoms. The optical permittivity is from r²SCAN in VASP.", "check_against_measurements": {"summary": "Barriers for holes were compared with 18 photoemission values from three groups, mostly of simple oxides on GaN. A change of insulator within one group's values was 0.63 eV off, against 1.03 eV for predicting no change, but among the metal oxides alone it was hardly better than predicting no change. Barriers for electrons failed the same check (1.6 eV off, no better than no change), and oxynitrides, the interface's own dipole and the other properties are unchecked.", "properties": {"barrier for holes": {"bar": "missed, with an error in a change of 0.63 eV, where 0.5 was allowed and predicting no change gives 1.03", "least_change_taken_as_resolved": "0.65 eV"}}, "failed": {"barrier for electrons": "an error in a change of 1.63 eV, against a bar of 0.50 and 1.60 for predicting no change"}}, "known_limit": "Against 12 measured cases on GaN and SiC, ten of this method's conduction edges were within about 0.8 eV, as often high as low. MgO's was about 3 eV too low, and that of an oxide of Al and Ti 1.5 eV too high. So a change in the barrier for electrons between insulators was no better than predicting none.", "caveats": ["By our own rule, a cell is partly crystallised if its cations' strongest Bragg peak is over half a perfect crystal's. Glassy ones have 0.15 to 0.4 of it, and some lie between.", "The hybrid's gaps of these glasses can miss those of real films by about 2 eV either way. Silica's is 9.9 eV against a measured 8.9 (Afanas'ev and Stesmans, 2000), and MgO's barriers on GaN are 2.3 eV for holes and 0.1 for electrons, against a measured 1.2 and 2.8 (Supardan and colleagues, 2019)."], "quench_ps": 14.1, "partly_crystallised": false, "density_g_cm3": 4.782, "optical_permittivity_zz": 4.665, "gap_ev": {"r2scan": 3.781, "hse06": 5.012, "dielectric_dependent_pbe0": 5.434, "dielectric_dependent_pbe0_with_vibrations": 5.273}, "cations": {"Ti": {"anions_around": 5.8, "median_bond_angstrom": 1.924}, "Zr": {"anions_around": 6.435, "median_bond_angstrom": 2.128}}, "largest_force_left_ev_angstrom": 0.054, "structure_from_learned_potential": {"lattice_angstrom": [[10.943, 0.0, 0.0], [0.0, 10.943, 0.0], [0.0, 0.0, 10.943]], "sites_fractional": [["O", 0.8721, 0.9878, 0.3652], ["O", 0.3753, 0.5377, 0.8276], ["O", 0.906, 0.1042, 0.688], ["Ti", 0.5019, 0.0656, 0.8897], ["Ti", 0.3819, 0.7253, 0.066], ["O", 0.545, 0.9009, 0.8501], ["Zr", 0.7365, 0.6478, 0.6528], ["Ti", 0.8814, 0.0808, 0.4975], ["O", 0.3158, 0.3041, 0.8216], ["O", 0.0966, 0.9447, 0.968], ["Zr", 0.6374, 0.93, 0.6786], ["O", 0.4417, 0.5783, 0.4735], ["O", 0.5692, 0.5705, 0.68], ["Ti", 0.0266, 0.0135, 0.1195], ["O", 0.632, 0.0232, 0.0178], ["O", 0.2632, 0.7675, 0.5997], ["O", 0.4582, 0.1443, 0.2662], ["Zr", 0.1443, 0.7687, 0.9186], ["O", 0.0862, 0.9388, 0.2514], ["O", 0.0154, 0.3024, 0.5986], ["Zr", 0.2429, 0.1569, 0.9411], ["Zr", 0.6995, 0.8438, 0.9688], ["O", 0.7786, 0.9287, 0.8084], ["O", 0.3442, 0.0748, 0.8077], ["O", 0.0173, 0.3982, 0.1286], ["O", 0.2426, 0.4189, 0.3096], ["O", 0.3141, 0.1012, 0.5365], ["O", 0.5972, 0.47, 0.9289], ["Zr", 0.4304, 0.4094, 0.9677], ["O", 0.7325, 0.7986, 0.5601], ["Zr", 0.952, 0.9893, 0.8378], ["O", 0.6852, 0.7206, 0.8121], ["Ti", 0.6959, 0.6824, 0.2055], ["O", 0.9165, 0.5977, 0.6799], ["Ti", 0.9551, 0.244, 0.7636], ["Zr", 0.1, 0.7144, 0.6168], ["Zr", 0.9083, 0.5384, 0.0892], ["O", 0.9253, 0.1403, 0.164], ["O", 0.128, 0.2187, 0.3581], ["Zr", 0.7144, 0.8993, 0.385], ["O", 0.7239, 0.5087, 0.5184], ["O", 0.0765, 0.1496, 0.8454], ["Zr", 0.4902, 0.6986, 0.8055], ["Zr", 0.2362, 0.4575, 0.7361], ["Zr", 0.5114, 0.9947, 0.1772], ["Zr", 0.8524, 0.3729, 0.5381], ["O", 0.7893, 0.7306, 0.3472], ["O", 0.197, 0.7462, 0.095], ["O", 0.5506, 0.09, 0.7095], ["O", 0.6844, 0.0937, 0.2323], ["O", 0.7235, 0.0225, 0.5358], ["O", 0.2637, 0.8825, 0.3912], ["O", 0.3067, 0.6672, 0.3204], ["O", 0.971, 0.4691, 0.4242], ["O", 0.4984, 0.8013, 0.6422], ["O", 0.366, 0.5563, 0.0903], ["Zr", 0.1609, 0.765, 0.277], ["Ti", 0.9219, 0.6185, 0.354], ["O", 0.5199, 0.3298, 0.6193], ["O", 0.0133, 0.6434, 0.2203], ["Zr", 0.3951, 0.1964, 0.6654], ["O", 0.4845, 0.3719, 0.1497], ["O", 0.8557, 0.4675, 0.9236], ["O", 0.5465, 0.3915, 0.3757], ["O", 0.0383, 0.8396, 0.7612], ["O", 0.2702, 0.3142, 0.0435], ["O", 0.8095, 0.344, 0.7227], ["O", 0.8188, 0.2311, 0.4411], ["O", 0.6645, 0.8549, 0.1879], ["O", 0.5486, 0.6299, 0.2421], ["O", 0.1528, 0.1282, 0.1074], ["O", 0.0454, 0.0211, 0.5231], ["O", 0.8438, 0.1877, 0.9075], ["O", 0.0685, 0.3984, 0.8114], ["O", 0.1593, 0.5361, 0.5753], ["O", 0.0359, 0.7214, 0.4375], ["O", 0.8011, 0.5357, 0.2393], ["Ti", 0.9784, 0.5384, 0.8269], ["Zr", 0.1847, 0.0479, 0.4237], ["O", 0.1397, 0.6223, 0.7857], ["O", 0.8724, 0.9623, 0.0225], ["O", 0.328, 0.7649, 0.9006], ["O", 0.7776, 0.6898, 0.0559], ["Zr", 0.1522, 0.3021, 0.1854], ["O", 0.3993, 0.0685, 0.0275], ["Zr", 0.1456, 0.3802, 0.4708], ["Zr", 0.3987, 0.7717, 0.4687], ["Zr", 0.5914, 0.2645, 0.2488], ["Ti", 0.7819, 0.1223, 0.0859], ["O", 0.0053, 0.6431, 0.9622], ["O", 0.7132, 0.2801, 0.088], ["O", 0.5378, 0.7272, 0.9951], ["O", 0.5429, 0.239, 0.9013], ["Ti", 0.5515, 0.4664, 0.5389], ["O", 0.3996, 0.853, 0.1681], ["O", 0.2751, 0.3389, 0.5921], ["Zr", 0.4153, 0.5081, 0.2783], ["Zr", 0.7083, 0.3309, 0.8966], ["O", 0.528, 0.8896, 0.3962]]}, "structure_after_r2scan": {"lattice_angstrom": [[10.514, -0.211, -0.341], [-0.211, 10.998, 0.06], [-0.341, 0.06, 10.925]], "sites_fractional": [["O", 0.9159, 0.022, 0.3991], ["O", 0.3734, 0.5042, 0.832], ["O", 0.8754, 0.13, 0.7057], ["Ti", 0.5155, 0.052, 0.874], ["Ti", 0.399, 0.721, 0.0971], ["O", 0.5574, 0.8965, 0.8371], ["Zr", 0.728, 0.6676, 0.6488], ["Ti", 0.8881, 0.1228, 0.5284], ["O", 0.2635, 0.2617, 0.7856], ["O", 0.1389, 0.9483, 0.9325], ["Zr", 0.6288, 0.9328, 0.649], ["O", 0.4393, 0.5743, 0.4884], ["O", 0.5965, 0.533, 0.714], ["Ti", 0.0393, 0.0068, 0.0863], ["O", 0.6555, 0.0331, 0.0104], ["O", 0.2817, 0.7531, 0.6103], ["O", 0.4765, 0.1378, 0.2726], ["Zr", 0.1624, 0.7573, 0.9111], ["O", 0.0612, 0.9278, 0.2299], ["O", 0.9972, 0.2759, 0.5471], ["Zr", 0.2445, 0.1321, 0.9286], ["Zr", 0.7331, 0.8548, 0.9454], ["O", 0.7909, 0.9196, 0.7706], ["O", 0.3464, 0.0548, 0.7948], ["O", 0.0046, 0.3998, 0.1127], ["O", 0.2318, 0.4069, 0.2931], ["O", 0.2857, 0.1031, 0.5273], ["O", 0.5866, 0.5016, 0.9476], ["Zr", 0.4271, 0.4032, 0.0069], ["O", 0.7643, 0.8163, 0.5541], ["Zr", 0.98, 0.9806, 0.7824], ["O", 0.7114, 0.704, 0.8314], ["Ti", 0.6865, 0.7047, 0.1918], ["O", 0.9119, 0.5976, 0.6652], ["Ti", 0.9159, 0.2522, 0.8129], ["Zr", 0.1052, 0.6957, 0.6109], ["Zr", 0.8923, 0.5403, 0.0784], ["O", 0.9513, 0.1482, 0.1267], ["O", 0.1183, 0.2016, 0.3447], ["Zr", 0.7424, 0.9174, 0.3875], ["O", 0.706, 0.5257, 0.5154], ["O", 0.0449, 0.1474, 0.8758], ["Zr", 0.5149, 0.656, 0.8432], ["Zr", 0.2241, 0.4362, 0.7333], ["Zr", 0.5199, 0.0046, 0.1666], ["Zr", 0.847, 0.3983, 0.5316], ["O", 0.7997, 0.7463, 0.3374], ["O", 0.2069, 0.7503, 0.0925], ["O", 0.5547, 0.0926, 0.7087], ["O", 0.7068, 0.096, 0.2381], ["O", 0.7277, 0.047, 0.5276], ["O", 0.2465, 0.8852, 0.4036], ["O", 0.3053, 0.668, 0.3266], ["O", 0.9664, 0.472, 0.4066], ["O", 0.5409, 0.7532, 0.6507], ["O", 0.3568, 0.5512, 0.1015], ["Zr", 0.1595, 0.7696, 0.269], ["Ti", 0.9174, 0.6221, 0.3402], ["O", 0.5334, 0.3225, 0.6618], ["O", 0.0147, 0.6405, 0.2119], ["Zr", 0.3807, 0.1901, 0.6605], ["O", 0.4959, 0.3777, 0.18], ["O", 0.8317, 0.4782, 0.906], ["O", 0.5213, 0.3767, 0.4054], ["O", 0.0526, 0.8155, 0.746], ["O", 0.2579, 0.3051, 0.0255], ["O", 0.8062, 0.357, 0.7066], ["O", 0.7633, 0.2661, 0.4375], ["O", 0.6595, 0.8734, 0.2158], ["O", 0.5324, 0.6458, 0.2441], ["O", 0.1831, 0.1075, 0.1077], ["O", 0.0389, 0.0244, 0.5969], ["O", 0.7879, 0.2341, 0.9156], ["O", 0.0454, 0.3899, 0.807], ["O", 0.1412, 0.5156, 0.5747], ["O", 0.0416, 0.7232, 0.4317], ["O", 0.7822, 0.5508, 0.2265], ["Ti", 0.9684, 0.5383, 0.8195], ["Zr", 0.137, 0.0306, 0.4333], ["O", 0.1448, 0.6056, 0.7862], ["O", 0.9058, 0.9449, 0.9773], ["O", 0.3523, 0.7349, 0.9158], ["O", 0.8005, 0.7205, 0.0662], ["Zr", 0.1303, 0.2799, 0.1665], ["O", 0.4132, 0.059, 0.0135], ["Zr", 0.1417, 0.3664, 0.4516], ["Zr", 0.4009, 0.7655, 0.4774], ["Zr", 0.617, 0.2623, 0.2887], ["Ti", 0.7774, 0.1614, 0.091], ["O", 0.0068, 0.6391, 0.9548], ["O", 0.726, 0.3023, 0.1389], ["O", 0.5641, 0.74, 0.0269], ["O", 0.5185, 0.2646, 0.9073], ["Ti", 0.539, 0.4553, 0.5535], ["O", 0.4036, 0.8597, 0.1894], ["O", 0.2934, 0.3502, 0.5737], ["Zr", 0.41, 0.5037, 0.2921], ["Zr", 0.6525, 0.3744, 0.8294], ["O", 0.5466, 0.894, 0.4584]]}, "run_times": ["r²SCAN and HSE06 on the channel's crystal in our DFT code (8 atoms): 8 s on 16 vCPUs (Intel Xeon).", "melt, quench and vibrations of the glass with PET-MAD, 6 runs (99 atoms): 1,515 to 1,631 s each on 4 vCPUs (AMD EPYC).", "r²SCAN relaxation of the glass in our DFT code, 6 runs (99 atoms): 95 to 451 s each on 16 vCPUs (AMD EPYC, Intel Xeon).", "levels of the glass in our DFT code, once with HSE06 and twice with dielectric-dependent PBE0, 6 runs (99 atoms): 178 to 382 s each on 16 vCPUs (AMD EPYC, Intel Xeon).", "melt and quench of the insulator on the channel with PET-MAD, 10 runs (270 atoms): 602 to 2,351 s each on 16 vCPUs (AMD EPYC, Intel Xeon).", "r²SCAN relaxation of the stack in our DFT code, 10 runs (366 atoms): 251 to 427 s each on 16 vCPUs (Intel Xeon)."]}